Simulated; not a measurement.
{"formula": "Tl2AgBr2Cl", "space_group": "Cmc2_1", "property": "spin–orbit splittings at the band edges", "method": {"name": "r²SCAN with spin–orbit coupling", "program": "dft", "known_error": "In our tests on 11 semiconductors with no atom heavier than tellurium, r²SCAN's split-off energies were typically 5% under the measured ones (in Carrier and Wei, arXiv:cond-mat/0403409), while its gaps are usually too narrow, and its spin splittings have had only one test against measurement (Sakano et al., arXiv:1205.3005)."}, "notes": ["The bands, and so the gap, were made self-consistent with spin–orbit coupling, with no atom moved.", "Coordinates of k are in the reciprocal axes of the conventional cell.", "The remaining notes are on the crystal's structure and ground state.", "r²SCAN+rVV10 puts Cu's and Ag's filled d levels too high, so such a compound's gap is typically 1 to 2 eV too narrow, and can close.", "With spin–orbit coupling a gap in r²SCAN+rVV10 is usually too narrow, so it needn't be nearer the real one than the gap without."], "caution": "The crystal's structure or ground state is in some doubt; see the notes after the results.", "structure": {"cell": {"a": 17.955, "b": 6.467, "c": 6.395}, "sites": [["Tl", "8b", 0.166, 0.2179, 0], ["Ag", "4a", 0, 0.4013, 0.3598], ["Br", "8b", 0.1375, 0.2843, 0.5043], ["Cl", "4a", 0, 0.2199, -0.0026]], "relaxed_in": "r²SCAN+rVV10", "starting_structure": "a calculated one from the Alexandria database"}, "values": {"r²SCAN_gap_without_the_coupling_eV": 2.8, "r²SCAN_gap_with_the_coupling_eV": 2.53, "valence_top_at": "near k = (0.5, 0.5, 0.45)", "conduction_bottom_at": "near k = (0.5, 0.5, 0.41)", "valence_spin_splitting_meV": 7, "conduction_spin_splitting_meV": 13}, "ground_state": {"method": "r²SCAN+rVV10", "program": "dft", "energy_above_hull_meV_per_atom": 62, "magnetic_order": "none"}, "notes_on_the_results": {"notes": ["Without the coupling, neither edge is a threefold level that lies clear of the other bands, so no split-off energy is given.", "Spins at the valence edge: the band's two branches lie 7.3 meV apart. The edge lies 0.051 Å⁻¹ from the zone-boundary point k = (0.5, 0.5, 0.5), where time reversal makes them meet, and 12 meV higher than the band there. That is more than the splitting, so the edge has been moved by something else, and no linear coefficient describes it.", "Spins at the conduction edge: the band's two branches lie 13 meV apart. The edge lies 0.092 Å⁻¹ from the zone-boundary point k = (0.5, 0.5, 0.5), where time reversal makes them meet, and 83 meV lower than the band there. That is more than the splitting, so the edge has been moved by something else, and no linear coefficient describes it.", "The remaining notes are on the crystal's structure and ground state.", "The crystal's relaxation moved far from the starting structure."]}, "run_times": {"this_property": ["r²SCAN single point, 2 runs (12 atoms): 14 s (24 k-points) and 31 s (120 k-points) on 4 vCPUs (Intel Xeon).", "r²SCAN single point with band energies (12 atoms, 24 k-points, bands at 53 k-points): 6 s on 16 vCPUs (AMD EPYC).", "r²SCAN single point with band energies, 2 runs (12 atoms, 24 k-points): 22 s (bands at 18 k-points) and 26 s (bands at 16 k-points) on 4 vCPUs (Intel Xeon).", "r²SCAN+SOC single point with band energies (12 atoms, 24 k-points, with a search for the band edges over many further k-points): 49 s on 16 vCPUs (AMD EPYC).", "Together these used 21 vCPU-minutes."]}}